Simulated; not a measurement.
{"material": "amorphous Ge₀.₆Al₀.₄O₁.₈ on GaN", "family": "amorphous insulators on GaN and silicon carbide", "design": {"channel": "GaN", "host": "Ge", "guest": "Al", "share": 0.4, "nitrogen": 0}, "what": "one periodic stack of amorphous Ge₀.₆Al₀.₄O₁.₈ and GaN(0001), with two interfaces", "formula": "Al18Ga120Ge27H18N120O90", "method": "Quenched from the melt with the learned potential PET-MAD, and partly relaxed in r²SCAN with the channel's inner planes held. The barriers use this stack's line-up, HSE06 edges for the channel, and dielectric-dependent PBE0 edges for the vibrating glass. The channel is two mirrored halves, whose backs are capped with hydrogen and face each other across a gap.", "check_against_measurements": {"summary": "Barriers for holes were compared with 18 photoemission values from three groups, mostly of simple oxides on GaN. A change of insulator within one group's values was 0.63 eV off, against 1.03 eV for predicting no change, but among the metal oxides alone it was hardly better than predicting no change. Barriers for electrons failed the same check (1.6 eV off, no better than no change), and oxynitrides, the interface's own dipole and the other properties are unchecked.", "properties": {"barrier for holes": {"bar": "missed, with an error in a change of 0.63 eV, where 0.5 was allowed and predicting no change gives 1.03", "least_change_taken_as_resolved": "0.65 eV"}}, "failed": {"barrier for electrons": "an error in a change of 1.63 eV, against a bar of 0.50 and 1.60 for predicting no change"}}, "known_limit": "Against 12 measured cases on GaN and SiC, ten of this method's conduction edges were within about 0.8 eV, as often high as low. MgO's was about 3 eV too low, and that of an oxide of Al and Ti 1.5 eV too high. So a change in the barrier for electrons between insulators was no better than predicting none.", "caveats": ["By our own rule, a cell is partly crystallised if its cations' strongest Bragg peak is over half a perfect crystal's. Glassy ones have 0.15 to 0.4 of it, and some lie between.", "The hybrid's gaps of these glasses can miss those of real films by about 2 eV either way. Silica's is 9.9 eV against a measured 8.9 (Afanas'ev and Stesmans, 2000), and MgO's barriers on GaN are 2.3 eV for holes and 0.1 for electrons, against a measured 1.2 and 2.8 (Supardan and colleagues, 2019)."], "quench_ps": 13.8, "partly_crystallised": false, "strongest_bragg_peak_of_the_cations": 0.226, "barriers_ev": {"electrons": 1.258, "holes": 2.252}, "r2scan_gap_at_one_k_point_ev": 2.351, "largest_force_left_ev_angstrom": 0.079, "structure_from_learned_potential": {"lattice_angstrom": [[9.567, 5.524, 0.0], [-9.567, 5.524, 0.0], [0.0, 0.0, 47.548]], "sites_fractional": [["Ga", 0.0044, 0.5058, 0.5892], ["Ga", 0.1733, 0.843, 0.5896], ["Ga", 0.0075, 0.0093, 0.5922], ["Ga", 0.169, 0.3382, 0.5895], ["Ga", 0.3386, 0.6719, 0.5883], ["Ga", 0.3385, 0.1736, 0.5897], ["Ga", 0.5077, 0.5039, 0.5883], ["Ga", 0.6765, 0.8371, 0.5897], ["Ga", 0.5032, 0.9988, 0.5913], ["Ga", 0.6702, 0.334, 0.5887], ["Ga", 0.8393, 0.6698, 0.5888], ["Ga", 0.8354, 0.1679, 0.5917], ["N", 0.1704, 0.672, 0.5763], ["N", 0.3407, 0.0067, 0.5766], ["N", 0.1717, 0.1742, 0.5763], ["N", 0.3388, 0.5042, 0.5768], ["N", 0.5065, 0.8344, 0.5762], ["N", 0.5054, 0.3377, 0.575], ["N", 0.6734, 0.668, 0.5751], ["N", 0.842, 0.0067, 0.5768], ["N", 0.6688, 0.1652, 0.577], ["N", 0.8393, 0.5033, 0.5763], ["N", 0.0039, 0.8397, 0.5774], ["N", 0.0003, 0.3376, 0.5769], ["Ga", 0.1668, 0.6674, 0.5353], ["Ga", 0.3351, 0.0014, 0.5357], ["Ga", 0.1671, 0.1673, 0.5357], ["Ga", 0.3341, 0.5001, 0.5354], ["Ga", 0.5014, 0.8339, 0.5355], ["Ga", 0.5004, 0.3336, 0.5349], ["Ga", 0.6674, 0.6668, 0.5349], ["Ga", 0.8352, 0.0013, 0.5361], ["Ga", 0.6669, 0.1657, 0.536], ["Ga", 0.8339, 0.5003, 0.5352], ["Ga", 0.0006, 0.835, 0.5359], ["Ga", 0.9992, 0.3332, 0.5358], ["N", 0.0, 0.5, 0.522], ["N", 0.1667, 0.8333, 0.522], ["N", 0.0, 0.0, 0.522], ["N", 0.1667, 0.3333, 0.522], ["N", 0.3333, 0.6667, 0.522], ["N", 0.3333, 0.1667, 0.522], ["N", 0.5, 0.5, 0.522], ["N", 0.6667, 0.8333, 0.522], ["N", 0.5, 0.0, 0.522], ["N", 0.6667, 0.3333, 0.522], ["N", 0.8333, 0.6667, 0.522], ["N", 0.8333, 0.1667, 0.522], ["Ga", 0.0, 0.5, 0.4808], ["Ga", 0.1667, 0.8333, 0.4808], ["Ga", 0.0, 0.0, 0.4808], ["Ga", 0.1667, 0.3333, 0.4808], ["Ga", 0.3333, 0.6667, 0.4808], ["Ga", 0.3333, 0.1667, 0.4808], ["Ga", 0.5, 0.5, 0.4808], ["Ga", 0.6667, 0.8333, 0.4808], ["Ga", 0.5, 0.0, 0.4808], ["Ga", 0.6667, 0.3333, 0.4808], ["Ga", 0.8333, 0.6667, 0.4808], ["Ga", 0.8333, 0.1667, 0.4808], ["N", 0.1667, 0.6667, 0.4674], ["N", 0.3333, 1.0, 0.4674], ["N", 0.1667, 0.1667, 0.4674], ["N", 0.3333, 0.5, 0.4674], ["N", 0.5, 0.8333, 0.4674], ["N", 0.5, 0.3333, 0.4674], ["N", 0.6667, 0.6667, 0.4674], ["N", 0.8333, 1.0, 0.4674], ["N", 0.6667, 0.1667, 0.4674], ["N", 0.8333, 0.5, 0.4674], ["N", 0.0, 0.8333, 0.4674], ["N", 1.0, 0.3333, 0.4674], ["Ga", 0.1667, 0.6667, 0.4262], ["Ga", 0.3333, 1.0, 0.4262], ["Ga", 0.1667, 0.1667, 0.4262], ["Ga", 0.3333, 0.5, 0.4262], ["Ga", 0.5, 0.8333, 0.4262], ["Ga", 0.5, 0.3333, 0.4262], ["Ga", 0.6667, 0.6667, 0.4262], ["Ga", 0.8333, 1.0, 0.4262], ["Ga", 0.6667, 0.1667, 0.4262], ["Ga", 0.8333, 0.5, 0.4262], ["Ga", 0.0, 0.8333, 0.4262], ["Ga", 1.0, 0.3333, 0.4262], ["N", 0.0, 0.5, 0.4128], ["N", 0.1667, 0.8333, 0.4128], ["N", 0.0, 0.0, 0.4128], ["N", 0.1667, 0.3333, 0.4128], ["N", 0.3333, 0.6667, 0.4128], ["N", 0.3333, 0.1667, 0.4128], ["N", 0.5, 0.5, 0.4128], ["N", 0.6667, 0.8333, 0.4128], ["N", 0.5, 0.0, 0.4128], ["N", 0.6667, 0.3333, 0.4128], ["N", 0.8333, 0.6667, 0.4128], ["N", 0.8333, 0.1667, 0.4128], ["Ga", 0.0, 0.5, 0.3716], ["Ga", 0.1667, 0.8333, 0.3716], ["Ga", 0.0, 0.0, 0.3716], ["Ga", 0.1667, 0.3333, 0.3716], ["Ga", 0.3333, 0.6667, 0.3716], ["Ga", 0.3333, 0.1667, 0.3716], ["Ga", 0.5, 0.5, 0.3716], ["Ga", 0.6667, 0.8333, 0.3716], ["Ga", 0.5, 0.0, 0.3716], ["Ga", 0.6667, 0.3333, 0.3716], ["Ga", 0.8333, 0.6667, 0.3716], ["Ga", 0.8333, 0.1667, 0.3716], ["N", 0.1667, 0.6667, 0.3581], ["N", 0.3333, 1.0, 0.3581], ["N", 0.1667, 0.1667, 0.3581], ["N", 0.3333, 0.5, 0.3581], ["N", 0.5, 0.8333, 0.3581], ["N", 0.5, 0.3333, 0.3581], ["N", 0.6667, 0.6667, 0.3581], ["N", 0.8333, 1.0, 0.3581], ["N", 0.6667, 0.1667, 0.3581], ["N", 0.8333, 0.5, 0.3581], ["N", 0.0, 0.8333, 0.3581], ["N", 1.0, 0.3333, 0.3581], ["H", 0.3333, 1.0, 0.3367], ["H", 0.1667, 0.1667, 0.3367], ["H", 0.3333, 0.5, 0.3367], ["H", 0.5, 0.8333, 0.3367], ["H", 0.6667, 0.6667, 0.3367], ["H", 0.6667, 0.1667, 0.3367], ["H", 0.8333, 0.5, 0.3367], ["H", 0.0, 0.8333, 0.3367], ["H", 1.0, 0.3333, 0.3367], ["Ga", 0.9858, 0.4905, 0.0007], ["Ga", 0.1688, 0.8329, 0.0011], ["Ga", 0.0022, 0.9976, 0.0004], ["Ga", 0.1687, 0.3296, 0.0018], ["Ga", 0.3262, 0.6567, 0.9999], ["Ga", 0.3343, 0.1658, 0.0012], ["Ga", 0.5021, 0.5084, 0.0007], ["Ga", 0.6708, 0.8328, 0.9969], ["Ga", 0.507, 0.0014, 0.9997], ["Ga", 0.6604, 0.3287, 0.0008], ["Ga", 0.8278, 0.6618, 0.9994], ["Ga", 0.8356, 0.1652, 0.0003], ["N", 0.1593, 0.6605, 0.0127], ["N", 0.3385, 0.9996, 0.0138], ["N", 0.1666, 0.1621, 0.0142], ["N", 0.3318, 0.4988, 0.0148], ["N", 0.4969, 0.8268, 0.0112], ["N", 0.4961, 0.3365, 0.0135], ["N", 0.6685, 0.671, 0.0142], ["N", 0.8364, 0.0003, 0.0136], ["N", 0.6713, 0.1685, 0.0144], ["N", 0.8262, 0.4963, 0.0149], ["N", 0.9993, 0.8297, 0.0128], ["N", 0.0023, 0.3334, 0.0136], ["Ga", 0.1656, 0.6655, 0.0543], ["Ga", 0.3347, 0.0001, 0.0547], ["Ga", 0.1664, 0.1658, 0.055], ["Ga", 0.3336, 0.5003, 0.0551], ["Ga", 0.5004, 0.8322, 0.0534], ["Ga", 0.4998, 0.3344, 0.0546], ["Ga", 0.6674, 0.668, 0.0544], ["Ga", 0.8334, 0.9997, 0.0543], ["Ga", 0.6678, 0.1673, 0.0549], ["Ga", 0.8324, 0.4999, 0.055], ["Ga", 0.9992, 0.8324, 0.0542], ["Ga", 0.0001, 0.3333, 0.0546], ["N", 0.0, 0.5, 0.0681], ["N", 0.1667, 0.8333, 0.0681], ["N", 0.0, 0.0, 0.0681], ["N", 0.1667, 0.3333, 0.0681], ["N", 0.3333, 0.6667, 0.0681], ["N", 0.3333, 0.1667, 0.0681], ["N", 0.5, 0.5, 0.0681], ["N", 0.6667, 0.8333, 0.0681], ["N", 0.5, 0.0, 0.0681], ["N", 0.6667, 0.3333, 0.0681], ["N", 0.8333, 0.6667, 0.0681], ["N", 0.8333, 0.1667, 0.0681], ["Ga", 0.0, 0.5, 0.1092], ["Ga", 0.1667, 0.8333, 0.1092], ["Ga", 0.0, 0.0, 0.1092], ["Ga", 0.1667, 0.3333, 0.1092], ["Ga", 0.3333, 0.6667, 0.1092], ["Ga", 0.3333, 0.1667, 0.1092], ["Ga", 0.5, 0.5, 0.1092], ["Ga", 0.6667, 0.8333, 0.1092], ["Ga", 0.5, 0.0, 0.1092], ["Ga", 0.6667, 0.3333, 0.1092], ["Ga", 0.8333, 0.6667, 0.1092], ["Ga", 0.8333, 0.1667, 0.1092], ["N", 0.1667, 0.6667, 0.1227], ["N", 0.3333, 1.0, 0.1227], ["N", 0.1667, 0.1667, 0.1227], ["N", 0.3333, 0.5, 0.1227], ["N", 0.5, 0.8333, 0.1227], ["N", 0.5, 0.3333, 0.1227], ["N", 0.6667, 0.6667, 0.1227], ["N", 0.8333, 1.0, 0.1227], ["N", 0.6667, 0.1667, 0.1227], ["N", 0.8333, 0.5, 0.1227], ["N", 0.0, 0.8333, 0.1227], ["N", 1.0, 0.3333, 0.1227], ["Ga", 0.1667, 0.6667, 0.1639], ["Ga", 0.3333, 1.0, 0.1639], ["Ga", 0.1667, 0.1667, 0.1639], ["Ga", 0.3333, 0.5, 0.1639], ["Ga", 0.5, 0.8333, 0.1639], ["Ga", 0.5, 0.3333, 0.1639], ["Ga", 0.6667, 0.6667, 0.1639], ["Ga", 0.8333, 1.0, 0.1639], ["Ga", 0.6667, 0.1667, 0.1639], ["Ga", 0.8333, 0.5, 0.1639], ["Ga", 0.0, 0.8333, 0.1639], ["Ga", 1.0, 0.3333, 0.1639], ["N", 0.0, 0.5, 0.1773], ["N", 0.1667, 0.8333, 0.1773], ["N", 0.0, 0.0, 0.1773], ["N", 0.1667, 0.3333, 0.1773], ["N", 0.3333, 0.6667, 0.1773], ["N", 0.3333, 0.1667, 0.1773], ["N", 0.5, 0.5, 0.1773], ["N", 0.6667, 0.8333, 0.1773], ["N", 0.5, 0.0, 0.1773], ["N", 0.6667, 0.3333, 0.1773], ["N", 0.8333, 0.6667, 0.1773], ["N", 0.8333, 0.1667, 0.1773], ["Ga", 0.0, 0.5, 0.2185], ["Ga", 0.1667, 0.8333, 0.2185], ["Ga", 0.0, 0.0, 0.2185], ["Ga", 0.1667, 0.3333, 0.2185], ["Ga", 0.3333, 0.6667, 0.2185], ["Ga", 0.3333, 0.1667, 0.2185], ["Ga", 0.5, 0.5, 0.2185], ["Ga", 0.6667, 0.8333, 0.2185], ["Ga", 0.5, 0.0, 0.2185], ["Ga", 0.6667, 0.3333, 0.2185], ["Ga", 0.8333, 0.6667, 0.2185], ["Ga", 0.8333, 0.1667, 0.2185], ["N", 0.1667, 0.6667, 0.232], ["N", 0.3333, 1.0, 0.232], ["N", 0.1667, 0.1667, 0.232], ["N", 0.3333, 0.5, 0.232], ["N", 0.5, 0.8333, 0.232], ["N", 0.5, 0.3333, 0.232], ["N", 0.6667, 0.6667, 0.232], ["N", 0.8333, 1.0, 0.232], ["N", 0.6667, 0.1667, 0.232], ["N", 0.8333, 0.5, 0.232], ["N", 0.0, 0.8333, 0.232], ["N", 1.0, 0.3333, 0.232], ["H", 0.3333, 1.0, 0.2534], ["H", 0.1667, 0.1667, 0.2534], ["H", 0.3333, 0.5, 0.2534], ["H", 0.5, 0.8333, 0.2534], ["H", 0.6667, 0.6667, 0.2534], ["H", 0.6667, 0.1667, 0.2534], ["H", 0.8333, 0.5, 0.2534], ["H", 0.0, 0.8333, 0.2534], ["H", 1.0, 0.3333, 0.2534], ["O", 0.3533, 0.5069, 0.9166], ["O", 0.656, 0.8018, 0.7221], ["O", 0.3217, 0.3663, 0.7763], ["O", 0.0659, 0.369, 0.7741], ["Ge", 0.3667, 0.1186, 0.8895], ["O", 0.0351, 0.7571, 0.6737], ["Ge", 0.1704, 0.5077, 0.6445], ["O", 0.8913, 0.4266, 0.9648], ["O", 0.8029, 0.4022, 0.9158], ["O", 0.2547, 0.2786, 0.6756], ["Al", 0.7926, 0.0927, 0.8871], ["O", 0.9813, 0.8264, 0.7663], ["O", 0.3332, 0.226, 0.9108], ["O", 0.0442, 0.6074, 0.78], ["Al", 0.8751, 0.0128, 0.9471], ["Ge", 0.9069, 0.4106, 0.7025], ["Ge", 0.5072, 0.8321, 0.8616], ["O", 0.9247, 0.7686, 0.9153], ["Ge", 0.798, 0.2486, 0.8279], ["O", 0.3183, 0.6657, 0.6284], ["O", 0.6319, 0.7034, 0.907], ["O", 0.6154, 0.3135, 0.9627], ["Al", 0.5898, 0.9281, 0.8096], ["O", 0.1992, 0.9571, 0.9105], ["O", 0.5368, 0.2714, 0.8733], ["Al", 0.2635, 0.4153, 0.6972], ["O", 0.5013, 0.3748, 0.8189], ["Al", 0.8369, 0.9318, 0.8407], ["O", 0.8565, 0.9925, 0.9094], ["O", 0.5457, 0.5814, 0.7599], ["O", 0.2963, 0.6281, 0.7556], ["O", 0.4253, 0.4632, 0.8576], ["Al", 0.1778, 1.0, 0.9461], ["O", 0.2216, 0.0455, 0.6766], ["O", 0.0387, 0.5287, 0.7246], ["O", 0.4918, 0.1266, 0.9173], ["O", 0.3139, 0.0207, 0.8597], ["O", 0.8931, 0.175, 0.9619], ["O", 0.6081, 0.9644, 0.8858], ["O", 0.7918, 0.6202, 0.9628], ["O", 0.5458, 0.5121, 0.6275], ["Ge", 0.2127, 0.4551, 0.9418], ["Ge", 0.0716, 0.7763, 0.8999], ["O", 0.1121, 0.1162, 0.7649], ["O", 0.9275, 0.9648, 0.8107], ["Ge", 0.1221, 0.1244, 0.6601], ["O", 0.3726, 0.6802, 0.8723], ["O", 0.1554, 0.3635, 0.6275], ["O", 0.6711, 0.3429, 0.6267], ["O", 0.04, 0.726, 0.8655], ["Al", 0.355, 0.4088, 0.8177], ["O", 0.0523, 0.3806, 0.9238], ["Al", 0.8775, 0.6745, 0.8514], ["O", 0.0775, 0.0388, 0.6281], ["O", 0.1249, 0.6725, 0.9165], ["O", 0.7279, 0.873, 0.9608], ["O", 0.3274, 0.1445, 0.9622], ["Ge", 0.8559, 0.1533, 0.665], ["Ge", 0.6261, 0.132, 0.7105], ["O", 0.5271, 0.7726, 0.6692], ["O", 0.5254, 0.3419, 0.6761], ["O", 0.885, 0.6734, 0.8156], ["O", 0.6488, 0.8563, 0.8376], ["Ge", 0.066, 0.2733, 0.846], ["Ge", 0.5619, 0.2783, 0.7987], ["Al", 0.3862, 0.2085, 0.6945], ["Al", 0.5536, 0.4177, 0.855], ["Al", 0.7498, 0.4692, 0.9455], ["O", 0.492, 0.58, 0.9656], ["O", 0.028, 0.0063, 0.9597], ["Al", 0.4657, 0.2581, 0.9384], ["O", 0.8362, 0.8071, 0.8637], ["O", 0.7629, 0.2951, 0.7222], ["O", 0.9595, 0.3272, 0.6777], ["O", 0.7369, 0.508, 0.8642], ["O", 0.2239, 0.5302, 0.6782], ["Al", 0.2529, 0.7574, 0.941], ["O", 0.4184, 0.8471, 0.9265], ["O", 0.8391, 0.1609, 0.6294], ["O", 0.2109, 0.3341, 0.9643], ["O", 0.3688, 0.2842, 0.7259], ["O", 0.4465, 0.8933, 0.8321], ["Al", 0.8104, 0.8147, 0.901], ["Ge", 0.5568, 0.0154, 0.9292], ["Ge", 0.109, 0.53, 0.7579], ["O", 0.8382, 0.6501, 0.6295], ["O", 0.7491, 0.1508, 0.9193], ["O", 0.9776, 0.3419, 0.8272], ["Ge", 0.1502, 0.2853, 0.7589], ["O", 0.1952, 0.8516, 0.627], ["Ge", 0.1997, 0.8864, 0.6623], ["O", 0.6969, 0.0752, 0.6834], ["O", 0.5768, 0.343, 0.765], ["O", 0.1942, 0.8554, 0.962], ["O", 0.465, 0.1098, 0.7044], ["Ge", 0.4643, 0.3995, 0.7519], ["O", 0.5862, 0.044, 0.9648], ["O", 0.4564, 0.1031, 0.8038], ["O", 0.5596, 0.826, 0.7783], ["O", 0.5807, 0.4432, 0.926], ["O", 0.9115, 0.1025, 0.8584], ["O", 0.1499, 0.3373, 0.725], ["O", 0.6927, 0.6616, 0.6778], ["Ge", 0.5268, 0.3454, 0.6407], ["O", 0.1885, 0.2657, 0.8251], ["Ge", 0.0284, 0.7459, 0.7934], ["O", 0.5082, 0.9639, 0.6287], ["Ge", 0.9353, 0.6085, 0.6536], ["O", 0.3228, 0.8464, 0.6755], ["Al", 0.7196, 0.3523, 0.8826], ["O", 0.9599, 0.0807, 0.6752], ["O", 0.368, 0.2136, 0.6271], ["O", 0.7718, 0.2375, 0.8663], ["Ge", 0.5688, 0.6856, 0.6949], ["Ge", 0.6691, 0.9179, 0.7467], ["O", 0.1859, 0.8659, 0.808], ["O", 0.6021, 0.0253, 0.7403], ["O", 0.7262, 0.3453, 0.8148], ["O", 0.7277, 0.0948, 0.8092], ["Al", 0.3231, 0.5066, 0.8787], ["Al", 0.6922, 0.6737, 0.6421], ["O", 0.7124, 0.8184, 0.6254], ["Ge", 0.432, 0.6327, 0.7754], ["O", 0.4324, 0.5351, 0.7082], ["Al", 0.3345, 0.9716, 0.8261], ["O", 0.027, 0.5379, 0.6317], ["O", 0.8416, 0.4894, 0.6793], ["Ge", 0.9597, 0.967, 0.7752], ["O", 0.8388, 0.002, 0.7584], ["O", 0.2498, 0.6138, 0.9608], ["Ge", 0.4272, 0.8233, 0.651], ["O", 0.3961, 0.5827, 0.8101], ["Ge", 0.5376, 0.576, 0.9311], ["Ge", 0.8845, 0.3085, 0.9385], ["O", 0.1498, 0.38, 0.874]]}, "structure_after_r2scan": {"lattice_angstrom": [[9.567, 5.524, 0.0], [-9.567, 5.524, 0.0], [0.0, 0.0, 47.548]], "sites_fractional": [["Ga", 0.0015, 0.5027, 0.5888], ["Ga", 0.171, 0.8402, 0.5896], ["Ga", 0.0047, 0.0063, 0.5916], ["Ga", 0.1674, 0.3358, 0.5894], ["Ga", 0.3367, 0.67, 0.5879], ["Ga", 0.3361, 0.1707, 0.5897], ["Ga", 0.5054, 0.5018, 0.5883], ["Ga", 0.6744, 0.8348, 0.5897], ["Ga", 0.5017, 0.9971, 0.5909], ["Ga", 0.6672, 0.3317, 0.5893], ["Ga", 0.8372, 0.6677, 0.5889], ["Ga", 0.8332, 0.1655, 0.592], ["N", 0.1682, 0.6696, 0.5763], ["N", 0.3386, 0.004, 0.5766], ["N", 0.1696, 0.1715, 0.5763], ["N", 0.3373, 0.5027, 0.5766], ["N", 0.5049, 0.8327, 0.5762], ["N", 0.5034, 0.3356, 0.5752], ["N", 0.6718, 0.666, 0.5752], ["N", 0.8392, 0.0047, 0.5769], ["N", 0.6674, 0.1644, 0.5772], ["N", 0.8363, 0.5007, 0.5765], ["N", 0.0019, 0.8371, 0.5773], ["N", 0.9984, 0.3349, 0.5769], ["Ga", 0.1666, 0.6672, 0.5352], ["Ga", 0.3348, 0.0011, 0.5357], ["Ga", 0.1669, 0.167, 0.5356], ["Ga", 0.3339, 0.5, 0.5353], ["Ga", 0.5013, 0.8339, 0.5354], ["Ga", 0.5003, 0.3334, 0.535], ["Ga", 0.6673, 0.6667, 0.535], ["Ga", 0.8348, 0.0012, 0.5361], ["Ga", 0.6669, 0.1659, 0.5361], ["Ga", 0.8333, 0.4999, 0.5353], ["Ga", 0.0002, 0.8345, 0.5359], ["Ga", 0.9989, 0.3327, 0.5357], ["N", 0.0, 0.5, 0.522], ["N", 0.1667, 0.8333, 0.522], ["N", 0.0, 0.0, 0.522], ["N", 0.1667, 0.3333, 0.522], ["N", 0.3333, 0.6667, 0.522], ["N", 0.3333, 0.1667, 0.522], ["N", 0.5, 0.5, 0.522], ["N", 0.6667, 0.8333, 0.522], ["N", 0.5, 0.0, 0.522], ["N", 0.6667, 0.3333, 0.522], ["N", 0.8333, 0.6667, 0.522], ["N", 0.8333, 0.1667, 0.522], ["Ga", 0.0, 0.5, 0.4808], ["Ga", 0.1667, 0.8333, 0.4808], ["Ga", 0.0, 0.0, 0.4808], ["Ga", 0.1667, 0.3333, 0.4808], ["Ga", 0.3333, 0.6667, 0.4808], ["Ga", 0.3333, 0.1667, 0.4808], ["Ga", 0.5, 0.5, 0.4808], ["Ga", 0.6667, 0.8333, 0.4808], ["Ga", 0.5, 0.0, 0.4808], ["Ga", 0.6667, 0.3333, 0.4808], ["Ga", 0.8333, 0.6667, 0.4808], ["Ga", 0.8333, 0.1667, 0.4808], ["N", 0.1667, 0.6667, 0.4674], ["N", 0.3333, 1.0, 0.4674], ["N", 0.1667, 0.1667, 0.4674], ["N", 0.3333, 0.5, 0.4674], ["N", 0.5, 0.8333, 0.4674], ["N", 0.5, 0.3333, 0.4674], ["N", 0.6667, 0.6667, 0.4674], ["N", 0.8333, 1.0, 0.4674], ["N", 0.6667, 0.1667, 0.4674], ["N", 0.8333, 0.5, 0.4674], ["N", 0.0, 0.8333, 0.4674], ["N", 1.0, 0.3333, 0.4674], ["Ga", 0.1667, 0.6667, 0.4262], ["Ga", 0.3333, 1.0, 0.4262], ["Ga", 0.1667, 0.1667, 0.4262], ["Ga", 0.3333, 0.5, 0.4262], ["Ga", 0.5, 0.8333, 0.4262], ["Ga", 0.5, 0.3333, 0.4262], ["Ga", 0.6667, 0.6667, 0.4262], ["Ga", 0.8333, 1.0, 0.4262], ["Ga", 0.6667, 0.1667, 0.4262], ["Ga", 0.8333, 0.5, 0.4262], ["Ga", 0.0, 0.8333, 0.4262], ["Ga", 1.0, 0.3333, 0.4262], ["N", 0.0, 0.5, 0.4128], ["N", 0.1667, 0.8333, 0.4128], ["N", 0.0, 0.0, 0.4128], ["N", 0.1667, 0.3333, 0.4128], ["N", 0.3333, 0.6667, 0.4128], ["N", 0.3333, 0.1667, 0.4128], ["N", 0.5, 0.5, 0.4128], ["N", 0.6667, 0.8333, 0.4128], ["N", 0.5, 0.0, 0.4128], ["N", 0.6667, 0.3333, 0.4128], ["N", 0.8333, 0.6667, 0.4128], ["N", 0.8333, 0.1667, 0.4128], ["Ga", 0.0, 0.5, 0.3716], ["Ga", 0.1667, 0.8333, 0.3716], ["Ga", 0.0, 0.0, 0.3716], ["Ga", 0.1667, 0.3333, 0.3716], ["Ga", 0.3333, 0.6667, 0.3716], ["Ga", 0.3333, 0.1667, 0.3716], ["Ga", 0.5, 0.5, 0.3716], ["Ga", 0.6667, 0.8333, 0.3716], ["Ga", 0.5, 0.0, 0.3716], ["Ga", 0.6667, 0.3333, 0.3716], ["Ga", 0.8333, 0.6667, 0.3716], ["Ga", 0.8333, 0.1667, 0.3716], ["N", 0.1667, 0.6667, 0.3581], ["N", 0.3333, 1.0, 0.3581], ["N", 0.1667, 0.1667, 0.3581], ["N", 0.3333, 0.5, 0.3581], ["N", 0.5, 0.8333, 0.3581], ["N", 0.5, 0.3333, 0.3581], ["N", 0.6667, 0.6667, 0.3581], ["N", 0.8333, 1.0, 0.3581], ["N", 0.6667, 0.1667, 0.3581], ["N", 0.8333, 0.5, 0.3581], ["N", 0.0, 0.8333, 0.3581], ["N", 1.0, 0.3333, 0.3581], ["H", 0.3333, 1.0, 0.3367], ["H", 0.1667, 0.1667, 0.3367], ["H", 0.3333, 0.5, 0.3367], ["H", 0.5, 0.8333, 0.3367], ["H", 0.6667, 0.6667, 0.3367], ["H", 0.6667, 0.1667, 0.3367], ["H", 0.8333, 0.5, 0.3367], ["H", 0.0, 0.8333, 0.3367], ["H", 1.0, 0.3333, 0.3367], ["Ga", 0.9814, 0.4884, 0.0004], ["Ga", 0.1651, 0.8318, 0.0013], ["Ga", 0.9982, 0.9966, 0.0004], ["Ga", 0.1655, 0.3284, 0.002], ["Ga", 0.3218, 0.6545, 0.9997], ["Ga", 0.3309, 0.1643, 0.0014], ["Ga", 0.4986, 0.507, 0.0006], ["Ga", 0.666, 0.8312, 0.9974], ["Ga", 0.5025, 0.9996, 0.0005], ["Ga", 0.6569, 0.3272, 0.0004], ["Ga", 0.8239, 0.66, 0.9994], ["Ga", 0.8323, 0.1642, 0.0004], ["N", 0.1559, 0.6592, 0.0126], ["N", 0.3347, 0.9983, 0.014], ["N", 0.1633, 0.1609, 0.0143], ["N", 0.3285, 0.4976, 0.0148], ["N", 0.4927, 0.8249, 0.0114], ["N", 0.4931, 0.3353, 0.0135], ["N", 0.6648, 0.6694, 0.0142], ["N", 0.8332, 0.9992, 0.0136], ["N", 0.6682, 0.1674, 0.0143], ["N", 0.8229, 0.4947, 0.0149], ["N", 0.9957, 0.8286, 0.0127], ["N", 0.9989, 0.3321, 0.0135], ["Ga", 0.165, 0.6653, 0.0543], ["Ga", 0.3342, 0.0, 0.0549], ["Ga", 0.166, 0.1656, 0.055], ["Ga", 0.3333, 0.5002, 0.0552], ["Ga", 0.4996, 0.8318, 0.0536], ["Ga", 0.4994, 0.3344, 0.0546], ["Ga", 0.6669, 0.6677, 0.0545], ["Ga", 0.8331, 0.9997, 0.0544], ["Ga", 0.6675, 0.1675, 0.0549], ["Ga", 0.8319, 0.4997, 0.055], ["Ga", 0.9986, 0.8323, 0.0542], ["Ga", 0.9996, 0.3333, 0.0546], ["N", 0.0, 0.5, 0.0681], ["N", 0.1667, 0.8333, 0.0681], ["N", 0.0, 0.0, 0.0681], ["N", 0.1667, 0.3333, 0.0681], ["N", 0.3333, 0.6667, 0.0681], ["N", 0.3333, 0.1667, 0.0681], ["N", 0.5, 0.5, 0.0681], ["N", 0.6667, 0.8333, 0.0681], ["N", 0.5, 0.0, 0.0681], ["N", 0.6667, 0.3333, 0.0681], ["N", 0.8333, 0.6667, 0.0681], ["N", 0.8333, 0.1667, 0.0681], ["Ga", 0.0, 0.5, 0.1092], ["Ga", 0.1667, 0.8333, 0.1092], ["Ga", 0.0, 0.0, 0.1092], ["Ga", 0.1667, 0.3333, 0.1092], ["Ga", 0.3333, 0.6667, 0.1092], ["Ga", 0.3333, 0.1667, 0.1092], ["Ga", 0.5, 0.5, 0.1092], ["Ga", 0.6667, 0.8333, 0.1092], ["Ga", 0.5, 0.0, 0.1092], ["Ga", 0.6667, 0.3333, 0.1092], ["Ga", 0.8333, 0.6667, 0.1092], ["Ga", 0.8333, 0.1667, 0.1092], ["N", 0.1667, 0.6667, 0.1227], ["N", 0.3333, 1.0, 0.1227], ["N", 0.1667, 0.1667, 0.1227], ["N", 0.3333, 0.5, 0.1227], ["N", 0.5, 0.8333, 0.1227], ["N", 0.5, 0.3333, 0.1227], ["N", 0.6667, 0.6667, 0.1227], ["N", 0.8333, 1.0, 0.1227], ["N", 0.6667, 0.1667, 0.1227], ["N", 0.8333, 0.5, 0.1227], ["N", 0.0, 0.8333, 0.1227], ["N", 1.0, 0.3333, 0.1227], ["Ga", 0.1667, 0.6667, 0.1639], ["Ga", 0.3333, 1.0, 0.1639], ["Ga", 0.1667, 0.1667, 0.1639], ["Ga", 0.3333, 0.5, 0.1639], ["Ga", 0.5, 0.8333, 0.1639], ["Ga", 0.5, 0.3333, 0.1639], ["Ga", 0.6667, 0.6667, 0.1639], ["Ga", 0.8333, 1.0, 0.1639], ["Ga", 0.6667, 0.1667, 0.1639], ["Ga", 0.8333, 0.5, 0.1639], ["Ga", 0.0, 0.8333, 0.1639], ["Ga", 1.0, 0.3333, 0.1639], ["N", 0.0, 0.5, 0.1773], ["N", 0.1667, 0.8333, 0.1773], ["N", 0.0, 0.0, 0.1773], ["N", 0.1667, 0.3333, 0.1773], ["N", 0.3333, 0.6667, 0.1773], ["N", 0.3333, 0.1667, 0.1773], ["N", 0.5, 0.5, 0.1773], ["N", 0.6667, 0.8333, 0.1773], ["N", 0.5, 0.0, 0.1773], ["N", 0.6667, 0.3333, 0.1773], ["N", 0.8333, 0.6667, 0.1773], ["N", 0.8333, 0.1667, 0.1773], ["Ga", 0.0, 0.5, 0.2185], ["Ga", 0.1667, 0.8333, 0.2185], ["Ga", 0.0, 0.0, 0.2185], ["Ga", 0.1667, 0.3333, 0.2185], ["Ga", 0.3333, 0.6667, 0.2185], ["Ga", 0.3333, 0.1667, 0.2185], ["Ga", 0.5, 0.5, 0.2185], ["Ga", 0.6667, 0.8333, 0.2185], ["Ga", 0.5, 0.0, 0.2185], ["Ga", 0.6667, 0.3333, 0.2185], ["Ga", 0.8333, 0.6667, 0.2185], ["Ga", 0.8333, 0.1667, 0.2185], ["N", 0.1667, 0.6667, 0.232], ["N", 0.3333, 1.0, 0.232], ["N", 0.1667, 0.1667, 0.232], ["N", 0.3333, 0.5, 0.232], ["N", 0.5, 0.8333, 0.232], ["N", 0.5, 0.3333, 0.232], ["N", 0.6667, 0.6667, 0.232], ["N", 0.8333, 1.0, 0.232], ["N", 0.6667, 0.1667, 0.232], ["N", 0.8333, 0.5, 0.232], ["N", 0.0, 0.8333, 0.232], ["N", 1.0, 0.3333, 0.232], ["H", 0.3333, 1.0, 0.2534], ["H", 0.1667, 0.1667, 0.2534], ["H", 0.3333, 0.5, 0.2534], ["H", 0.5, 0.8333, 0.2534], ["H", 0.6667, 0.6667, 0.2534], ["H", 0.6667, 0.1667, 0.2534], ["H", 0.8333, 0.5, 0.2534], ["H", 0.0, 0.8333, 0.2534], ["H", 1.0, 0.3333, 0.2534], ["O", 0.3347, 0.4983, 0.9163], ["O", 0.637, 0.7829, 0.7222], ["O", 0.293, 0.34, 0.7776], ["O", 0.0381, 0.3506, 0.7749], ["Ge", 0.3512, 0.1116, 0.8893], ["O", 0.0298, 0.7368, 0.6745], ["Ge", 0.167, 0.5082, 0.6433], ["O", 0.8782, 0.4183, 0.965], ["O", 0.7863, 0.3929, 0.9158], ["O", 0.2246, 0.2595, 0.6771], ["Al", 0.7716, 0.0814, 0.8867], ["O", 0.9539, 0.8097, 0.7663], ["O", 0.3169, 0.2169, 0.9112], ["O", 0.017, 0.5896, 0.7816], ["Al", 0.8625, 0.0062, 0.947], ["Ge", 0.8789, 0.391, 0.7031], ["Ge", 0.4876, 0.8199, 0.8604], ["O", 0.9014, 0.7544, 0.9147], ["Ge", 0.7737, 0.2362, 0.828], ["O", 0.3133, 0.666, 0.6281], ["O", 0.6127, 0.6965, 0.9068], ["O", 0.6037, 0.3105, 0.9626], ["Al", 0.5655, 0.9149, 0.8085], ["O", 0.1802, 0.9489, 0.9105], ["O", 0.5183, 0.2634, 0.8732], ["Al", 0.2393, 0.4053, 0.6967], ["O", 0.4764, 0.3607, 0.8194], ["Al", 0.8154, 0.9208, 0.8398], ["O", 0.8395, 0.9844, 0.9094], ["O", 0.509, 0.5629, 0.7594], ["O", 0.2645, 0.6139, 0.7562], ["O", 0.4029, 0.4516, 0.8577], ["Al", 0.1679, 0.9974, 0.9461], ["O", 0.1964, 0.0285, 0.6769], ["O", 0.0033, 0.5106, 0.7261], ["O", 0.4762, 0.1194, 0.9171], ["O", 0.2962, 0.0111, 0.8598], ["O", 0.8781, 0.1678, 0.9615], ["O", 0.591, 0.953, 0.8838], ["O", 0.7825, 0.615, 0.9631], ["O", 0.5395, 0.5083, 0.6277], ["Ge", 0.1955, 0.449, 0.9417], ["Ge", 0.053, 0.7687, 0.9002], ["O", 0.0772, 0.0974, 0.7611], ["O", 0.9135, 0.9583, 0.8106], ["Ge", 0.0938, 0.1039, 0.6613], ["O", 0.3528, 0.6701, 0.8722], ["O", 0.1578, 0.3654, 0.6271], ["O", 0.6625, 0.3389, 0.6275], ["O", 0.0208, 0.7185, 0.8657], ["Al", 0.3287, 0.3915, 0.8178], ["O", 0.0362, 0.3747, 0.9235], ["Al", 0.8575, 0.6668, 0.8518], ["O", 0.0607, 0.0333, 0.6283], ["O", 0.1098, 0.6678, 0.9169], ["O", 0.7158, 0.8676, 0.961], ["O", 0.3164, 0.1416, 0.9624], ["Ge", 0.8321, 0.1367, 0.6654], ["Ge", 0.5957, 0.1147, 0.7091], ["O", 0.5172, 0.7611, 0.6682], ["O", 0.5025, 0.3339, 0.6764], ["O", 0.8603, 0.6624, 0.8161], ["O", 0.6262, 0.8409, 0.8357], ["Ge", 0.0419, 0.2615, 0.846], ["Ge", 0.537, 0.2651, 0.7991], ["Al", 0.3602, 0.1993, 0.6941], ["Al", 0.5335, 0.4095, 0.855], ["Al", 0.7371, 0.4651, 0.9452], ["O", 0.4789, 0.571, 0.9654], ["O", 0.0168, 0.0015, 0.9596], ["Al", 0.4528, 0.2528, 0.9384], ["O", 0.8148, 0.7989, 0.8636], ["O", 0.7291, 0.2769, 0.7217], ["O", 0.9361, 0.3003, 0.6818], ["O", 0.7168, 0.4999, 0.8645], ["O", 0.1957, 0.518, 0.6782], ["Al", 0.2405, 0.753, 0.9408], ["O", 0.4072, 0.842, 0.9268], ["O", 0.8366, 0.1661, 0.63], ["O", 0.1946, 0.3286, 0.9641], ["O", 0.3426, 0.2686, 0.7264], ["O", 0.4224, 0.8787, 0.8313], ["Al", 0.7913, 0.8068, 0.9008], ["Ge", 0.5426, 0.0112, 0.9298], ["Ge", 0.078, 0.511, 0.7586], ["O", 0.8331, 0.6461, 0.6298], ["O", 0.7302, 0.1401, 0.919], ["O", 0.9535, 0.3302, 0.8273], ["Ge", 0.1251, 0.271, 0.7591], ["O", 0.1857, 0.8476, 0.6273], ["Ge", 0.1888, 0.8754, 0.6627], ["O", 0.6661, 0.0584, 0.6816], ["O", 0.5529, 0.3316, 0.7655], ["O", 0.1863, 0.8538, 0.9621], ["O", 0.4365, 0.097, 0.7034], ["Ge", 0.4355, 0.3816, 0.7526], ["O", 0.5707, 0.0435, 0.965], ["O", 0.4305, 0.0899, 0.8037], ["O", 0.5261, 0.809, 0.7775], ["O", 0.566, 0.4373, 0.9257], ["O", 0.8879, 0.0906, 0.858], ["O", 0.1372, 0.3412, 0.7265], ["O", 0.6834, 0.6525, 0.6778], ["Ge", 0.5163, 0.3397, 0.6411], ["O", 0.1632, 0.2488, 0.8257], ["Ge", 0.0028, 0.7313, 0.7936], ["O", 0.5067, 0.9626, 0.6284], ["Ge", 0.9239, 0.5942, 0.6534], ["O", 0.3192, 0.844, 0.6752], ["Al", 0.7012, 0.3446, 0.8825], ["O", 0.9284, 0.0543, 0.6755], ["O", 0.3598, 0.2065, 0.6272], ["O", 0.7512, 0.2283, 0.8664], ["Ge", 0.5538, 0.6703, 0.694], ["Ge", 0.6385, 0.8976, 0.7458], ["O", 0.1597, 0.8534, 0.8083], ["O", 0.571, 0.0031, 0.7381], ["O", 0.7012, 0.3328, 0.8152], ["O", 0.7017, 0.0824, 0.8094], ["Al", 0.3009, 0.4962, 0.8784], ["Al", 0.6864, 0.6695, 0.6421], ["O", 0.7081, 0.815, 0.6255], ["Ge", 0.3996, 0.6172, 0.7756], ["O", 0.4122, 0.5209, 0.7055], ["Al", 0.3103, 0.9574, 0.826], ["O", 0.0184, 0.5295, 0.6311], ["O", 0.8234, 0.4711, 0.6781], ["Ge", 0.9323, 0.9508, 0.7748], ["O", 0.8005, 0.9792, 0.7611], ["O", 0.2377, 0.6091, 0.9605], ["Ge", 0.4249, 0.8234, 0.6508], ["O", 0.3661, 0.5638, 0.8101], ["Ge", 0.5191, 0.5676, 0.9306], ["Ge", 0.8679, 0.3004, 0.9383], ["O", 0.1275, 0.3711, 0.8736]]}, "definitions": "The barrier for holes is the channel's valence edge less the insulator's, and that for electrons is the insulator's conduction edge less the channel's. By our own rule, the glass's valence edge passes over one filled level for every 20 anions, which in oxides usually puts it 0.2 to 0.7 eV under the highest, and with nitrogen can put it further. Its conduction edge passes over up to as many empty levels that are spread over fewer than ten atoms.", "run_times": ["r²SCAN and HSE06 on the channel's crystal (4 atoms): 11 s on 16 vCPUs (Intel Xeon).", "melt, quench and vibrations of the glass with PET-MAD, 6 runs (112 atoms): 2,410 to 2,509 s each on 4 vCPUs (AMD EPYC).", "r²SCAN relaxation of the glass in the DFT code, 6 runs (112 atoms): 117 to 485 s each on 16 vCPUs (AMD EPYC, Intel Xeon).", "levels of the glass in the DFT code, once with HSE06 and twice with dielectric-dependent PBE0, 6 runs (112 atoms): 287 to 1,444 s each on 16 vCPUs (AMD EPYC, Intel Xeon).", "melt and quench of the insulator on the channel with PET-MAD, 10 runs (303 atoms): 729 to 2,668 s each on 16 vCPUs (AMD EPYC, Intel Xeon).", "r²SCAN relaxation of the stack in the DFT code, 10 runs (393 atoms): 358 to 1,176 s each on 16 vCPUs (AMD EPYC, Intel Xeon)."]}